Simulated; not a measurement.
{"formula": "La2ZrN2Te2", "space_group": "I4/mmm", "property": "elastic stiffness", "method": {"name": "r²SCAN, from the stresses under strains of about 1% with the atoms relaxed, at 0 K", "program": "dft", "known_error": "In our tests of r²SCAN on semiconductors and insulators without moments, the bulk modulus was typically 6% from the measured one (167 crystals), and the shear modulus 4%, mostly too high (57)."}, "notes": ["The constants are the independent ones, in Voigt's notation, with x along a and y in the plane of a and b.", "The first three moduli are a polycrystal's, as Hill's means of Reuss's and Voigt's bounds, and they give the sound speeds and the Debye temperature. The hydrostatic bulk modulus is a single crystal's, in the limit of zero pressure. The minimum conductivity is Cahill's estimate of what vibrations alone would carry in the same solid fully disordered, at high temperature, and isn't the crystal's.", "An elastically stable crystal can still have unstable vibrations.", "The values leave out spin–orbit coupling.", "The remaining notes are on the crystal's structure and ground state.", "With spin–orbit coupling a gap in r²SCAN is usually too narrow, so it needn't be nearer the real one than the gap without."], "caution": "Some of these results are doubtful; see the notes after them.", "values": {"bulk_modulus_GPa": 64.8, "shear_modulus_GPa": 49.0, "young_modulus_GPa": 117, "poisson_ratio": 0.2, "elastically_stable": true, "elastic_constants_GPa": {"C11": 211, "C12": 93.7, "C13": 30.1, "C33": 45.2, "C44": 39.5, "C66": 101}, "density_g_per_cm3": 6.73, "hydrostatic_bulk_modulus_GPa": 43.5, "bulk_modulus_bounds_GPa": [43.5, 86.0], "shear_modulus_bounds_GPa": [41.3, 56.7], "universal_anisotropy_index": 2.8, "bulk_over_shear_modulus": 1.32, "young_moduli_along_x_y_z_GPa": [162, 162, 39.2], "linear_compressibilities_along_x_y_z_per_TPa": [1.26, 1.26, 20.4], "longitudinal_sound_speed_km_per_s": 4.4, "transverse_sound_speed_km_per_s": 2.7, "mean_sound_speed_km_per_s": 2.98, "debye_temperature_K": 312, "minimum_lattice_thermal_conductivity_W_per_m_K": 0.67}, "structure": {"cell": {"a": 4.347, "c": 17.021}, "sites": [["La", "4e", 0, 0, 0.3983], ["Zr", "2a", 0, 0, 0], ["N", "4c", 0, 0.5, 0], ["Te", "4e", 0, 0, 0.1768]], "relaxed_in": "r²SCAN", "starting_structure": "a calculated one from the Alexandria database"}, "ground_state": {"method": "r²SCAN", "program": "dft", "energy_above_hull_meV_per_atom": 75, "magnetic_order": "none"}, "notes_on_the_results": {"notes": ["The crystal is so anisotropic that its polycrystal's moduli are only a rough guide.", "The remaining notes are on the crystal's structure and ground state.", "Without spin–orbit coupling, a narrow gap in r²SCAN of a compound of Sb, Te, Hg or Tl can be too wide as well as too narrow."]}, "run_times": {"this_property": ["r²SCAN relaxation in a fixed cell for the elastic constants, 5 runs (7 atoms, 400 k-points): from 6 s (1 step) to 26 s (4 steps) on 16 vCPUs (AMD EPYC), summing to 82 s."]}}